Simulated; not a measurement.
{"property": "binding energies and charge levels of a defect pair", "host": "zinc-blende InP", "formula": "InP", "space_group": "F-43m", "defect": "Sn on a site of In next to a vacancy of In", "symbol": "Sn_In–v_In", "method": "The defects' values and the gaps are calculated by DFT, and not measured. The main ones are the hybrid HSE06's, with r²SCAN's beside them where those were obtained. The program is the DFT code (and for some runs version 0.2.0), a plane-wave PAW code, at 420 eV, with one mean-value k-point in each supercell. In every functional the cell is held at r²SCAN's lattice, and the host's sites and the distances between them are r²SCAN's. At each charge r²SCAN relaxed many starts in the small cell (sites, bonds made or broken, spins and random moves), and the best of those in the main cell. HSE06 then relaxed the best few at the charges that might be stable, with further starts where a carrier might settle on one atom. In the main cell the lowest states' energies add r²SCAN's change from that k-point to a 2×2×2 mesh. Charged cells have Kumagai and Oba's correction (Phys. Rev. B 89, 195205), by our own code, with the static permittivity. Band edges are the perfect crystal's in the same functional, a hybrid's from a coarse mesh plus r²SCAN's change to a fine one, and they aren't shifted to the measured gap. As a check of the size, r²SCAN's lowest structures were relaxed again in the large cell. There is no spin–orbit coupling, dispersion term or vibrational energy. Each run's spin is collinear and fixed. Open shells with no net spin were tried only on dangling bonds in a covalent crystal, or where some moments had turned over by themselves. Holes on separate anions were mostly tried only with parallel spins, so their net spin is undecided.", "known_error": "Against 60 measured levels of pairs, most of them in Si and none a deep one in an oxide, this method's HSE06 missed by 0.09 eV on average and by at most 0.42, so close levels or spins may be in the wrong order, and 14 of the 60 came out metastable or at or beyond a band's edge. Against 18 measured binding energies HSE06 missed by 0.21 eV on average and by at most 0.74, nearly always binding too strongly. Other functionals' values weren't checked against measurements. Levels in wide-gap oxides and nitrides are probably less sure, since they move with the share of exact exchange. The large cell moved about 95% of r²SCAN's levels and bindings by 0.09 eV or less, though it tends to move a layered host's further. Searching 61 defects again, with three times the random moves, found a lower state in HSE06 for 5 of them, by 0.2 to 0.5 eV, and at 7 of 183 stable charges.", "definitions": "The two parts are nearest neighbours of their kinds of site, and an interstitial lies beside its partner or on an atom beside it. A binding energy is the separate parts' energy less the pair's, so it's positive where they attract. At a fixed charge the parts share it in the cheapest way that their counted states allow, which may leave a hole (h⁺) or an electron (e⁻) to the crystal. At a given Fermi level each has its own stable charge, and electrons come and go at that level. A neutral defect is the lowest of its neutral state and its charged ones with their carriers given to the crystal, at the band's edge or self-trapped. Each charge has the lowest sites, shape and spin that were found for it, so a level may join states on unlike sites. Levels are thermodynamic. Stable charges, structures and unlabelled values are HSE06's. A level at or just beyond an edge is of a localised state, and may lie inside the real gap, above all where HSE06's is too narrow. Another functional's values are for the same charges, from its own valence band, and may lie outside its own gap. They're left out where no such state was obtained in it, or its lowest isn't counted. A state isn't counted if a carrier has over 30% of its weight spread on the far half of the atoms, so shallow, hydrogen-like levels are missing, and such a donor or acceptor shows as charged across the gap. Nor is one in which the host breaks down at an extreme charge, by joining its anions with more holes than the parts bring or by further atoms leaving their sites, though most that have a milder charge's shape do count, as do most pairs with v_O at +2. Such states weren't searched in full. A state's energy is its cell's less the perfect cell's, with its electrons exchanged at the valence band's top and no reservoir for its atoms. Its nearest atoms are in Å from its middle. An atom's moment is the spin in its share of the cell, which can be a neighbour's dangling bond's. A small v is a vacancy.", "notes_with_values_in_HSE06_unless_they_name_another_method": ["Some of these results are doubtful; see the notes after them."], "band_gap_eV": {"HSE06": 1.35, "r2SCAN": 1.03}, "binding_energies": {"at_fixed_charge": [{"reaction": "Sn_In(+1) + v_In(0) → Sn_In–v_In(+1)", "binding_eV": {"HSE06": 0.01, "r2SCAN": 0.07, "r2SCAN_in_the_large_cell": 0.07}}, {"reaction": "Sn_In(+1) + v_In(-1) → Sn_In–v_In(0)", "binding_eV": {"HSE06": 0.48, "r2SCAN": 0.47, "r2SCAN_in_the_large_cell": 0.46}}, {"reaction": "Sn_In(+1) + v_In(-2) → Sn_In–v_In(-1)", "binding_eV": {"HSE06": 0.67, "r2SCAN": 0.68, "r2SCAN_in_the_large_cell": 0.67}}, {"reaction": "Sn_In(+1) + v_In(-3) → Sn_In–v_In(-2)", "binding_eV": {"HSE06": 0.92, "r2SCAN": 0.9, "r2SCAN_in_the_large_cell": 0.87}}], "by_fermi_level_in_HSE06": [{"fermi_level": "the valence band's top", "reaction": "Sn_In(+1) + v_In(0) → Sn_In–v_In(+1)", "binding_eV": {"HSE06": 0.01}}, {"fermi_level": "mid-gap", "reaction": "Sn_In(+1) + v_In(-2) → Sn_In–v_In(-1)", "doubt": "Undecided, since in HSE06 it would move by -0.5 eV with the rearranged states that aren't counted.", "binding_eV": {"HSE06": 0.67}}, {"fermi_level": "the conduction band's bottom", "reaction": "Sn_In(+1) + v_In(-3) → Sn_In–v_In(-2)", "binding_eV": {"HSE06": 0.92}}], "between_neutral_defects_in_HSE06": {"binding_eV": {"HSE06": 1.21}, "with_their_carriers_in_the_crystal": ["Sn_In(+1)"]}, "further_apart_in_r2SCAN": {"charge": -2, "about": "Some pairings beyond nearest neighbours, on the nearest pair's kinds of site, each relaxed once at its spin, with no search. A negative energy means that it's bound more strongly.", "pairings": [{"sites_apart_Å": 5.91, "energy_above_the_nearest_pair_eV": {"r2SCAN": 0.26}}]}}, "stable_charges_in_HSE06": [1, 0, -1, -2], "charge_transition_levels": [{"transition": "(+1/0)", "above_valence_band_eV": {"HSE06": 0.15, "r2SCAN": -0.08, "r2SCAN_in_the_large_cell": -0.07}, "below_conduction_band_in_HSE06_eV": 1.2}, {"transition": "(0/-1)", "above_valence_band_eV": {"HSE06": 0.46, "r2SCAN": 0.25, "r2SCAN_in_the_large_cell": 0.24}, "below_conduction_band_in_HSE06_eV": 0.89}, {"transition": "(-1/-2)", "above_valence_band_eV": {"HSE06": 0.71, "r2SCAN": 0.48, "r2SCAN_in_the_large_cell": 0.49}, "below_conduction_band_in_HSE06_eV": 0.64}], "parts_alone": {"Sn_In": {"stable_charges_in_HSE06": [1], "charge_transition_levels": []}, "v_In": {"stable_charges_in_HSE06": [0, -1, -2, -3], "charge_transition_levels": [{"transition": "(0/-1)", "above_valence_band_eV": {"HSE06": 0.62, "r2SCAN": 0.32, "r2SCAN_in_the_large_cell": 0.33}, "below_conduction_band_in_HSE06_eV": 0.73}, {"transition": "(-1/-2)", "above_valence_band_eV": {"HSE06": 0.64, "r2SCAN": 0.45, "r2SCAN_in_the_large_cell": 0.46}, "below_conduction_band_in_HSE06_eV": 0.71}, {"transition": "(-2/-3)", "above_valence_band_eV": {"HSE06": 0.96, "r2SCAN": 0.7, "r2SCAN_in_the_large_cell": 0.69}, "below_conduction_band_in_HSE06_eV": 0.39}]}}, "states": [{"method": "HSE06, with r²SCAN's change to the finer mesh in its energy", "charge": 2, "stable_for_fermi_levels_eV": null, "net_spin_μB": 0, "structure": "One Sn lies on a 4-fold site of In, with 4 P at 2.50 to 2.56 Å. A 4-fold site of In is empty, 4.12 Å from the Sn.", "energy_eV": {"HSE06": 5180.394}, "of_which_Kumagai_Oba_correction_eV": 0.066}, {"method": "HSE06, with r²SCAN's change to the finer mesh in its energy", "charge": 1, "stable_for_fermi_levels_eV": [0.0, 0.15], "net_spin_μB": 1, "structure": "One Sn lies on a 4-fold site of In, with 4 P at 2.50 to 2.55 Å. A 4-fold site of In is empty, 4.11 Å from the Sn. Its largest moments, in μB, are 0.79 on P, -0.75 on P and 0.75 on P. With opposed moments it may be a broken-symmetry stand-in, in which case the true spin state and the gaps to other spins may differ.", "energy_eV": {"HSE06": 5179.627}, "of_which_Kumagai_Oba_correction_eV": 0.013, "nearest_atoms": ["Sn 1.45 -1.45 -0.04", "P -0.10 0.10 -1.24", "P 2.96 -2.96 -1.42", "P 0.06 -2.97 1.48", "P 2.97 -0.06 1.48", "P -3.03 -0.11 1.60", "P 0.11 3.03 1.60", "P -3.05 3.05 -1.55"], "next_state_found": {"method": "HSE06, with r²SCAN's change to the finer mesh in its energy", "higher_by_eV": {"HSE06": 0.01}, "net_spin_μB": 3, "structure": "One Sn lies on a 4-fold site of In, with 4 P at 2.51 to 2.55 Å. A 4-fold site of In is empty, 4.11 Å from the Sn. Its largest moments, in μB, are 0.79 on P, 0.76 on P and 0.76 on P."}}, {"method": "HSE06, with r²SCAN's change to the finer mesh in its energy", "charge": 0, "stable_for_fermi_levels_eV": [0.15, 0.46], "net_spin_μB": 2, "structure": "One Sn lies on a 4-fold site of In, with 4 P at 2.50 to 2.56 Å. A 4-fold site of In is empty, 4.10 Å from the Sn. Its largest moments, in μB, are 0.78 on P and 0.74 on P.", "energy_eV": {"HSE06": 5179.776}, "of_which_Kumagai_Oba_correction_eV": 0, "nearest_atoms": ["Sn 1.45 -1.45 -0.04", "P -2.77 0.20 1.34", "P -0.06 0.11 -1.27", "P 0.04 -2.93 1.49", "P 2.97 -2.97 -1.42", "P 2.96 -0.06 1.48", "P 0.10 3.01 1.59", "P -3.04 3.03 -1.53"], "next_state_found": {"method": "HSE06, with r²SCAN's change to the finer mesh in its energy", "higher_by_eV": {"HSE06": 0.0}, "net_spin_μB": 0, "structure": "One Sn lies on a 4-fold site of In, with 4 P at 2.50 to 2.56 Å. A 4-fold site of In is empty, 4.10 Å from the Sn. Its largest moments, in μB, are 0.78 on P and -0.74 on P. With opposed moments it may be a broken-symmetry stand-in, in which case the true spin state and the gaps to other spins may differ."}}, {"method": "HSE06, with r²SCAN's change to the finer mesh in its energy", "charge": -1, "stable_for_fermi_levels_eV": [0.46, 0.71], "net_spin_μB": 1, "structure": "One Sn lies on a 4-fold site of In, with 4 P at 2.50 to 2.56 Å. A 4-fold site of In is empty, 4.10 Å from the Sn. Its largest moments, in μB, are 0.76 on P.", "energy_eV": {"HSE06": 5180.237}, "of_which_Kumagai_Oba_correction_eV": 0.154, "nearest_atoms": ["Sn -1.45 1.45 -0.04", "P 0.16 -2.79 1.31", "P 2.79 -0.16 1.31", "P 0.09 -0.09 -1.27", "P -2.93 0.04 1.49", "P -0.04 2.93 1.49", "P -2.97 2.97 -1.42", "P 3.02 -3.02 -1.52"]}, {"method": "HSE06, with r²SCAN's change to the finer mesh in its energy", "charge": -2, "stable_for_fermi_levels_eV": [0.71, 1.35], "net_spin_μB": 0, "structure": "One Sn lies on a 4-fold site of In, with 4 P at 2.49 to 2.56 Å. A 4-fold site of In is empty, 4.09 Å from the Sn.", "energy_eV": {"HSE06": 5180.949}, "of_which_Kumagai_Oba_correction_eV": 0.464, "nearest_atoms": ["Sn -1.45 -0.04 1.45", "P 0.16 1.33 -2.76", "P 2.76 1.34 -0.15", "P 2.75 -1.28 -2.76", "P 0.09 -1.25 -0.10", "P -2.94 1.50 0.04", "P -0.04 1.50 2.94", "P -2.97 -1.42 2.97"]}], "search": {"charges_tried": [-4, -3, -2, -1, 0, 1, 2, 3, 4], "r2SCAN_relaxations_in_the_small_cell": 445, "r2SCAN_relaxations_in_the_main_cell": 89, "HSE06_relaxations": 19}, "host_crystal": {"lattice": "relaxed in r²SCAN", "primitive_cell_Å": ["2.9536 -2.9536 0.0000", "-2.9536 0.0000 -2.9536", "2.9536 2.9536 0.0000"], "atoms_Å": ["In 0.0000 0.0000 0.0000", "P 1.4768 -1.4768 -1.4768"], "static_permittivity_in_r2SCAN_xx_yy_zz": [12.7, 12.7, 12.7], "supercells": {"small": {"atoms": 64, "nearest_image_Å": 11.8}, "main": {"atoms": 216, "nearest_image_Å": 17.7, "matrix": [[-3, -6, -3], [-3, 0, 3], [-3, 0, -3]], "k_point": [0.23, -0.23, -0.25]}, "large": {"atoms": 512, "nearest_image_Å": 23.6}}}, "notes_on_the_results": {"notes_with_values_in_HSE06_unless_they_name_another_method": ["Sn_In–v_In(+1) is metastable: in r²SCAN the same atoms are 1.23 eV lower as another defect, which isn't counted and wasn't itself searched. There: One P lies on a 4-fold site of In, with 3 P at 2.27 Å. One Sn lies 0.33 Å from a 4-fold site of In, with 3 P at 2.60 to 2.61 Å. A 4-fold site of P is empty, 2.61 Å from the P and 2.24 Å from the Sn. Those two atoms are 4.01 Å apart. Of the host's other atoms, these have drawn together: In–In from 4.18 to 3.39 Å. Its largest moments, in μB, are 0.15 on Sn, 0.13 on In and 0.13 on In.", "Sn_In–v_In(+1) has another spin within 0.1 eV, so its spin is undecided.", "Sn_In–v_In(0) is metastable: in r²SCAN the same atoms are 0.64 eV lower as another defect, which isn't counted and wasn't itself searched. There: One P lies on a 4-fold site of In, with 3 P at 2.27 to 2.29 Å. One Sn lies 0.35 Å from a 4-fold site of In, with 3 P at 2.62 to 2.65 Å. A 4-fold site of P is empty, 2.59 Å from the P and 2.21 Å from the Sn. Those two atoms are 3.90 Å apart. Of the host's other atoms, these have drawn together: In–In from 4.18 to 3.01 Å.", "Sn_In–v_In(0) has another spin within 0.1 eV, so its spin is undecided.", "In r²SCAN, at some Fermi levels, the atoms of Sn_In–v_In are lower as another defect of charge +2, which isn't counted. There: One P lies on a 4-fold site of In, with 3 P at 2.27 Å. One Sn lies 0.50 Å from a 4-fold site of In, with 3 P at 2.61 to 2.64 Å. A 4-fold site of P is empty, 2.60 Å from the P and 2.09 Å from the Sn. Those two atoms are 3.94 Å apart.", "Sn_In–v_In(+2) has a state in which atoms of the host have joined or left their sites to take the further holes, which isn't counted. It would lie under the less positive charges for a Fermi level below 0.69 eV.", "v_In(0) is metastable: in r²SCAN the same atoms are 0.75 eV lower as another defect, which isn't counted and wasn't itself searched. There: One P lies on a 4-fold site of In, with 3 P at 2.27 to 2.28 Å. A 4-fold site of P is empty, 2.61 Å from the P. Of the host's other atoms, these have drawn together: In–In from 4.18 to 3.20 Å and In–In from 4.18 to 3.20 Å. Its largest moments, in μB, are 0.21 on In and 0.21 on In.", "v_In(0) has more of the host's atoms off their sites than at -3, so its further carriers may be held by the rearranged host as much as by the defect.", "v_In(-1) has another spin within 0.1 eV, so its spin is undecided.", "In r²SCAN, at some Fermi levels, the atoms of v_In are lower as another defect of charge +1, which isn't counted. There: One P lies on a 4-fold site of In, with 3 P at 2.27 Å. A 4-fold site of P is empty, 2.64 Å from the P.", "v_In(+1) has a state in which atoms of the host have joined or left their sites to take the further holes, which isn't counted. It would lie under the less positive charges for a Fermi level below 0.85 eV."]}, "run_times": ["search of many r²SCAN relaxations, four at a time, in the small cell, 14 runs (63 to 64 atoms): 827 to 2,726 s each on 16 vCPUs (AMD EPYC).", "r²SCAN relaxation, in the main cell, 91 runs: 4 to 23 s each on one H100.", "HSE06 band edges, in the primitive cell (2 atoms): 10 s on 32 vCPUs (AMD EPYC).", "r²SCAN band edges, in the primitive cell, 2 runs (2 atoms): 5 to 24 s each on 32 vCPUs (AMD EPYC).", "HSE06 relaxation, in the main cell, 20 runs: 12 to 64 s each on one H100.", "r²SCAN single point, in the main cell on 2×2×2 k-points, 26 runs: 8 to 18 s each on one H100.", "r²SCAN single point, in the main cell, 9 runs: 4 to 7 s each on one H100.", "r²SCAN relaxation, in the large cell, 5 runs: 12 to 33 s each on one H100."]}